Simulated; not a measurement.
{"material": "amorphous SiO₂/largely crystalline HfO₂ with an oxide layer of 75% Gd and 25% Be", "family": "dipole layers between amorphous silica and largely crystalline hafnia", "design": {"dopant": "Be", "codopant": "Gd", "share": 75}, "added_cations_1e14_per_cm2": {"Be": 1.81, "Gd": 5.44}, "method": "Learned potentials made this structure. NEP89 quenched the two films, and PET-MAD relaxed them, and then, with every mass set to 25 u, melted the middle of the stack at 5000 K, held it at 3200 K for 4.5 ps, cooled it to 1400 K in 9 ps and then to 100 K, and relaxed it. r²SCAN in VASP at 420 eV (PAW, Γ point, dipole correction) then relaxed it for up to 12 steps, towards 0.12 eV/Å. Atoms tagged 0 stayed where the potentials put them, and those tagged 2 moved as one body. A threshold shift is the vacuum step of a blank, which is the same stack with a layer of HfO₂, less this stack's. The learned potential is poor for open 4f shells, so it melted Y in place of Gd, and only the DFT relaxation tells the two apart. There Gd is trivalent, with its 4f electrons held in the core, so their levels are left out of the gap. Our DFT code has no PAW file of Eu, Gd or Yb with 4f in the core, so VASP calculated these cells. The undoped ones are our DFT code's.", "check_against_measurements": "This method missed its check: for six elements, differences between mean shifts were 0.32 V off, where 0.25 was allowed and predicting no change gives 0.44. That supports a large change's direction, and not its size. The other quantities are unchecked. No measured shift was compared for Be. Measured with Gd alone, in other stacks: about −0.35 V from a cap of unknown dose, though +0.11 V without the gate's silicon overlayer (Caraveo-Frescas et al., Applied Physics Letters, 2012).", "limits": "There is no silicon channel, gate metal or fixed charge, and the layer was put at the interface by hand. The potentials have no explicit long-range electrostatics. PET-MAD's energies favour large dipoles more than r²SCAN's do, so it probably exaggerates differences between layers. The slab's free faces can set its gap. The melt's height is fixed by an assumed volume for each oxide, which the added thickness mostly repeats.", "note": "This is one small glass. Its step scatters from glass to glass by 0.6 to 1.2 V, depending on the layer, so only the mean of many is a prediction. A state's shares are of its weight inside VASP's PAW spheres, and another division would give other shares.", "zero_of_the_shifts": "The blank only adds HfO₂ to HfO₂, which should shift nothing, yet its vacuum step lies 0.26 ± 0.05 V from that of the stack with no layer, for an unknown cause. So the zero of these shifts is unsure by about that much, and those from the blank were mostly more negative than the measured ones.", "threshold_shift_of_all_cells_V": {"mean": -0.339, "standard_error": 0.062, "cells": 125, "mean_from_the_stack_with_no_layer": -0.072}, "r2SCAN": {"vacuum_step_hafnia_less_silica_eV": -0.954, "slab_gap_eV": 4.001, "highest_filled_state_shares": {"Si": 0.0, "O": 0.89, "Hf": 0.07, "Gd": 0.04, "Be": 0.0}, "lowest_empty_state_shares": {"Si": 0.0, "O": 0.14, "Hf": 0.85, "Gd": 0.0, "Be": 0.0}, "threshold_shift_V": -1.067, "largest_force_left_eV_per_angstrom": 0.201, "dopants": {"Be": {"effective_coordination_number": 2.93, "oxygen_bond_angstrom": 1.535, "share_of_its_oxygens_on_Si": 0.83, "share_of_its_oxygens_on_Hf": 0.33}, "Gd": {"effective_coordination_number": 5.41, "oxygen_bond_angstrom": 2.279, "share_of_its_oxygens_on_Si": 0.54, "share_of_its_oxygens_on_Hf": 0.57}}, "Si_O_Si_bridges": 39, "oxygens_on_one_Si": 17, "O_O_bonds": 0}, "structure_from_the_learned_potentials": {"cell_angstrom": [10.5, 10.5, 29.0], "elements": "Si O O Si O O Si O O O O O O O O O O O Si Si O Si O O O O Si Si O O Si O O Si Si O Si O Si Si O O O O Si Si O O O O O O O Si Si O O O Si Si Si O O Si O O O Si O O O Si O Hf Hf O Hf O O O Hf O O Hf O O O O O O Hf Hf Hf O O O O Hf O Hf Hf O O Hf Hf O O Hf O Hf Hf O Hf O Hf O Hf O O O O O Hf O O Hf O O O Hf O O O O O O O O O O O Hf O Hf O O Gd Gd O Gd Gd O Gd O O O Gd O O O Be Be O", "tags": "1101100101110010011011110110010001000101000001111001001000110110100010101112221221122122211212112222111212211222211211112211221211212112212211121111111111111111111", "positions_angstrom": [[5.583, 10.057, 11.219], [6.836, 7.365, 10.018], [6.627, 9.704, 5.568], [5.14, 4.897, 13.063], [8.136, 6.413, 12.199], [6.718, 4.893, 7.762], [4.509, 2.993, 8.475], [5.89, 2.92, 9.321], [7.6, 8.615, 7.86], [10.148, 3.359, 10.789], [5.498, 9.711, 14.864], [5.452, 0.901, 12.097], [5.556, 5.339, 5.425], [1.045, 4.351, 6.086], [4.244, 9.955, 10.167], [8.348, 3.036, 8.425], [1.243, 9.675, 5.699], [7.503, 4.81, 10.295], [2.394, 7.204, 10.952], [0.204, 8.68, 6.476], [4.02, 2.103, 14.119], [9.734, 9.221, 14.343], [0.816, 0.985, 10.101], [3.502, 6.779, 9.882], [4.457, 6.346, 7.544], [2.111, 0.63, 13.151], [6.465, 8.806, 13.908], [7.862, 9.688, 6.645], [9.864, 2.401, 6.388], [1.737, 5.834, 11.602], [4.021, 10.445, 8.585], [7.293, 3.114, 5.977], [2.915, 6.08, 5.452], [0.447, 2.464, 9.822], [3.371, 5.82, 8.607], [4.822, 3.277, 6.896], [7.117, 3.914, 9.006], [9.126, 8.861, 10.013], [1.555, 5.878, 6.341], [6.996, 6.184, 11.122], [3.652, 4.265, 9.025], [3.831, 10.454, 5.464], [1.917, 5.953, 7.922], [3.85, 1.557, 8.674], [6.113, 4.17, 6.423], [2.442, 2.085, 13.666], [9.995, 6.448, 9.521], [2.856, 8.18, 15.254], [3.576, 5.237, 13.363], [1.891, 1.73, 6.317], [5.171, 9.845, 7.603], [1.679, 2.406, 15.092], [8.015, 0.734, 7.134], [0.844, 2.901, 6.822], [5.426, 2.024, 13.295], [9.223, 9.119, 5.967], [2.683, 10.059, 7.749], [0.941, 3.118, 8.435], [10.35, 7.98, 9.361], [7.582, 8.707, 9.504], [2.395, 0.167, 6.262], [2.797, 8.181, 12.145], [5.434, 3.42, 12.452], [8.362, 2.306, 6.954], [0.029, 8.914, 12.955], [4.749, 7.971, 5.546], [0.517, 7.113, 6.084], [4.431, 6.442, 5.93], [1.246, 8.158, 10.242], [0.293, 8.938, 8.083], [6.03, 4.907, 14.442], [5.069, 9.499, 6.004], [2.096, 3.205, 12.543], [5.243, 2.355, 18.971], [9.986, 9.251, 19.316], [3.637, 9.224, 21.756], [4.755, 7.476, 22.044], [6.12, 0.473, 23.517], [0.073, 6.428, 17.567], [3.636, 5.729, 21.756], [4.752, 0.474, 22.042], [5.743, 9.245, 17.46], [9.174, 3.467, 15.05], [7.418, 9.218, 23.145], [3.637, 2.226, 21.754], [1.74, 0.117, 19.609], [8.888, 5.722, 21.756], [6.164, 2.218, 21.558], [8.562, 0.468, 23.567], [0.379, 9.266, 17.634], [0.644, 5.718, 19.337], [2.17, 9.223, 23.149], [10.06, 5.332, 15.604], [3.313, 3.976, 23.568], [0.011, 5.596, 13.672], [4.736, 4.158, 19.837], [8.562, 3.967, 23.566], [4.752, 3.977, 22.042], [8.567, 7.47, 23.573], [7.415, 2.218, 23.143], [10.256, 2.017, 15.884], [8.046, 5.717, 15.812], [3.073, 2.408, 18.522], [2.167, 2.225, 23.144], [1.383, 7.834, 16.77], [0.871, 3.975, 23.518], [8.889, 9.218, 21.756], [3.043, 9.175, 19.548], [8.062, 9.09, 14.166], [10.006, 7.47, 22.048], [10.002, 3.97, 22.043], [0.918, 9.213, 21.565], [7.417, 5.719, 23.145], [10.13, 7.383, 20.013], [6.323, 9.404, 19.375], [3.319, 7.477, 23.575], [1.353, 2.039, 19.384], [8.124, 8.913, 18.909], [2.304, 7.235, 19.554], [4.615, 0.224, 19.848], [6.166, 9.216, 21.561], [6.125, 7.47, 23.518], [4.005, 5.954, 19.143], [2.358, 4.938, 18.577], [6.121, 3.973, 23.516], [2.167, 5.725, 23.148], [6.896, 0.859, 18.937], [0.914, 2.218, 21.56], [7.163, 3.418, 18.616], [8.566, 2.06, 18.803], [6.165, 5.72, 21.56], [0.444, 3.883, 16.753], [0.915, 5.719, 21.562], [10.354, 3.827, 19.801], [9.643, 0.643, 19.995], [3.313, 0.476, 23.567], [8.886, 2.217, 21.752], [4.525, 6.307, 17.259], [0.876, 7.469, 23.523], [0.871, 0.475, 23.518], [5.361, 2.31, 17.003], [4.59, 8.107, 16.211], [4.851, 7.794, 19.848], [10.003, 0.469, 22.043], [6.088, 7.4, 14.678], [1.721, 5.913, 15.704], [9.891, 5.372, 11.504], [1.362, 10.004, 11.647], [6.567, 1.911, 14.44], [1.652, 7.086, 13.771], [7.151, 3.621, 15.98], [5.587, 5.912, 11.873], [2.537, 4.02, 16.535], [5.954, 8.912, 12.352], [6.797, 9.996, 10.133], [10.448, 8.0, 15.255], [6.469, 0.552, 16.297], [8.297, 1.729, 16.812], [3.15, 8.795, 17.613], [0.05, 1.724, 17.917], [6.924, 6.118, 14.866], [2.49, 4.631, 12.44], [9.979, 0.195, 14.976]]}, "structure_after_r2SCAN": {"cell_angstrom": [10.5, 10.5, 29.0], "elements": "Si O O Si O O Si O O O O O O O O O O O Si Si O Si O O O O Si Si O O Si O O Si Si O Si O Si Si O O O O Si Si O O O O O O O Si Si O O O Si Si Si O O Si O O O Si O O O Si O Hf Hf O Hf O O O Hf O O Hf O O O O O O Hf Hf Hf O O O O Hf O Hf Hf O O Hf Hf O O Hf O Hf Hf O Hf O Hf O Hf O O O O O Hf O O Hf O O O Hf O O O O O O O O O O O Hf O Hf O O Gd Gd O Gd Gd O Gd O O O Gd O O O Be Be O", "tags": "1101100101110010011011110110010001000101000001111001001000110110100010101112221221122122211212112222111212211222211211112211221211212112212211121111111111111111111", "positions_angstrom": [[5.568, 10.135, 11.17], [6.795, 7.41, 9.998], [6.627, 9.704, 5.568], [5.036, 4.993, 12.999], [8.015, 6.452, 12.211], [6.718, 4.893, 7.762], [4.509, 2.993, 8.475], [5.896, 2.913, 9.308], [7.6, 8.615, 7.86], [10.037, 3.363, 10.753], [5.396, 9.894, 14.769], [5.433, 1.007, 11.998], [5.556, 5.339, 5.425], [1.045, 4.351, 6.086], [4.223, 9.967, 10.156], [8.348, 3.036, 8.425], [1.243, 9.675, 5.699], [7.447, 4.847, 10.29], [2.378, 7.25, 10.928], [0.204, 8.68, 6.476], [3.971, 2.178, 14.004], [9.661, 9.469, 14.325], [0.706, 0.995, 10.011], [3.477, 6.809, 9.858], [4.457, 6.346, 7.544], [1.992, 0.735, 13.157], [6.403, 8.974, 13.871], [7.862, 9.688, 6.645], [9.864, 2.401, 6.388], [1.688, 5.904, 11.572], [4.021, 10.445, 8.585], [7.293, 3.114, 5.977], [2.915, 6.08, 5.452], [0.361, 2.485, 9.792], [3.371, 5.82, 8.607], [4.822, 3.277, 6.896], [7.117, 3.914, 9.006], [9.1, 8.895, 10.009], [1.555, 5.878, 6.341], [6.904, 6.228, 11.099], [3.652, 4.265, 9.025], [3.831, 10.454, 5.464], [1.917, 5.953, 7.922], [3.85, 1.557, 8.674], [6.113, 4.17, 6.423], [2.382, 2.198, 13.605], [9.92, 6.471, 9.481], [2.744, 8.382, 15.19], [3.48, 5.285, 13.362], [1.891, 1.73, 6.317], [5.171, 9.845, 7.603], [1.633, 2.62, 15.01], [8.015, 0.734, 7.134], [0.844, 2.901, 6.822], [5.386, 2.125, 13.202], [9.223, 9.119, 5.967], [2.683, 10.059, 7.749], [0.941, 3.118, 8.435], [10.31, 7.998, 9.352], [7.559, 8.741, 9.494], [2.395, 0.167, 6.262], [2.792, 8.27, 12.083], [5.384, 3.531, 12.379], [8.362, 2.306, 6.954], [-0.069, 9.136, 12.921], [4.749, 7.971, 5.546], [0.517, 7.113, 6.084], [4.431, 6.442, 5.93], [1.189, 8.158, 10.242], [0.293, 8.938, 8.083], [5.938, 5.087, 14.354], [5.069, 9.499, 6.004], [2.034, 3.282, 12.44], [5.178, 2.657, 18.776], [9.725, 9.536, 19.125], [3.34, 9.562, 21.524], [4.457, 7.814, 21.812], [5.822, 0.811, 23.285], [-0.18, 6.674, 17.38], [3.338, 6.067, 21.524], [4.455, 0.812, 21.81], [5.599, 9.481, 17.353], [9.146, 3.661, 14.961], [7.121, 9.556, 22.913], [3.34, 2.564, 21.522], [1.729, 0.66, 19.585], [8.59, 6.06, 21.524], [5.866, 2.556, 21.326], [8.265, 0.806, 23.335], [0.421, 9.549, 17.643], [0.303, 5.994, 19.134], [1.872, 9.561, 22.917], [9.962, 5.548, 15.535], [3.016, 4.314, 23.336], [-0.068, 5.77, 13.616], [4.524, 4.461, 19.641], [8.265, 4.305, 23.334], [4.455, 4.315, 21.81], [8.27, 7.808, 23.341], [7.117, 2.556, 22.911], [10.217, 2.255, 15.853], [7.962, 5.925, 15.699], [3.067, 2.73, 18.189], [1.869, 2.563, 22.912], [1.348, 8.047, 16.772], [0.573, 4.313, 23.286], [8.592, 9.556, 21.524], [2.805, 9.574, 19.3], [7.982, 9.32, 14.165], [9.709, 7.808, 21.816], [9.705, 4.308, 21.811], [0.62, 9.551, 21.333], [7.12, 6.057, 22.913], [9.825, 7.677, 19.805], [6.154, 9.772, 19.222], [3.021, 7.815, 23.343], [1.4, 2.532, 19.218], [7.917, 9.26, 18.566], [1.957, 7.551, 19.002], [4.432, 0.521, 19.629], [5.868, 9.554, 21.329], [5.828, 7.808, 23.286], [3.68, 6.224, 19.039], [2.034, 5.036, 18.72], [5.823, 4.311, 23.284], [1.869, 6.063, 22.916], [6.766, 1.174, 18.853], [0.616, 2.556, 21.328], [7.01, 3.702, 18.464], [8.531, 2.465, 18.767], [5.868, 6.058, 21.328], [0.393, 4.13, 16.664], [0.618, 6.057, 21.33], [9.915, 4.149, 19.603], [9.382, 0.889, 19.803], [3.016, 0.814, 23.335], [8.589, 2.555, 21.52], [4.176, 6.544, 17.156], [0.578, 7.807, 23.292], [0.574, 0.813, 23.286], [5.359, 2.472, 16.822], [4.467, 8.379, 16.099], [4.475, 8.079, 19.69], [9.706, 0.807, 21.811], [6.014, 7.584, 14.644], [1.587, 6.176, 15.673], [9.804, 5.396, 11.489], [1.342, 10.107, 11.58], [6.554, 2.04, 14.316], [1.504, 7.329, 13.722], [7.081, 3.806, 15.88], [5.458, 5.997, 11.788], [2.523, 4.267, 16.393], [5.936, 9.012, 12.306], [6.774, 10.051, 10.076], [10.369, 8.274, 15.242], [6.548, 0.707, 16.207], [8.311, 2.017, 16.798], [3.085, 9.237, 17.412], [0.044, 2.054, 17.891], [6.834, 6.297, 14.766], [2.387, 4.726, 12.423], [9.873, 0.448, 14.952]]}, "run_times": ["melt and quench of 2 cells with the learned potential PET-MAD, 64 runs (163 atoms): 2,070 to 7,181 s each on 4 vCPUs (AMD EPYC, Intel Xeon).", "r²SCAN relaxation in VASP, 127 runs (163 atoms): 736 to 7,932 s each on 16 vCPUs (AMD EPYC, Intel Xeon).", "HSE06 single point in VASP, 4 runs (163 atoms): 1,262 to 3,246 s each on 16 vCPUs (AMD EPYC)."]}